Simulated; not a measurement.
{"material": "amorphous SiO₂/largely crystalline HfO₂ with an oxide layer of 50% Hg and 50% La", "family": "dipole layers between amorphous silica and largely crystalline hafnia", "design": {"dopant": "La", "codopant": "Hg", "share": 50}, "added_cations_1e14_per_cm2": {"Hg": 3.63, "La": 3.63}, "method": "Learned potentials made this structure. NEP89 quenched the two films, and PET-MAD relaxed them, and then, with every mass set to 25 u, melted the middle of the stack at 5000 K, held it at 3200 K for 4.5 ps, cooled it to 1400 K in 9 ps and then to 100 K, and relaxed it. r²SCAN at 500 eV (PAW, Γ point, dipole correction) then relaxed it for up to 12 steps, towards 0.12 eV/Å. Atoms tagged 0 stayed where the potentials put them, and those tagged 2 moved as one body. The undoped stacks' and crystalline oxides' values were calculated beforehand in the DFT code, with the same PAW files. A threshold shift is the vacuum step of a blank, which is the same stack with a layer of HfO₂, less this stack's.", "check_against_measurements": "This method missed its check: for six elements, differences between mean shifts were 0.32 V off, where 0.25 was allowed and predicting no change gives 0.44. That supports a large change's direction, and not its size. The other quantities are unchecked. No measured shift was compared for Hg.", "limits": "There is no silicon channel, gate metal or fixed charge, and the layer was put at the interface by hand. The potentials have no explicit long-range electrostatics. PET-MAD's energies favour large dipoles more than r²SCAN's do, so it probably exaggerates differences between layers. The slab's free faces can set its gap. The melt's height is fixed by an assumed volume for each oxide, which the added thickness mostly repeats.", "note": "This is one small glass. Its step scatters from glass to glass by 0.6 to 1.2 V, depending on the layer, so only the mean of many is a prediction. A state's shares are as the DFT code divides it among the atoms, and another division would give other shares.", "zero_of_the_shifts": "The blank only adds HfO₂ to HfO₂, which should shift nothing, yet its vacuum step lies 0.26 ± 0.05 V from that of the stack with no layer, for an unknown cause. So the zero of these shifts is unsure by about that much, and those from the blank were mostly more negative than the measured ones.", "r2SCAN": {"vacuum_step_hafnia_less_silica_eV": -0.411, "slab_gap_eV": 2.144, "highest_filled_state_shares": {"O": 0.96, "Si": 0.0, "Hf": 0.04, "La": 0.0, "Hg": 0.0}, "lowest_empty_state_shares": {"O": 0.52, "Si": 0.02, "Hf": 0.01, "La": 0.03, "Hg": 0.41}, "threshold_shift_V": -1.012, "largest_force_left_eV_per_angstrom": 1.008, "dopants": {"Hg": {"effective_coordination_number": 2.44, "oxygen_bond_angstrom": 2.111, "share_of_its_oxygens_on_Si": 0.43, "share_of_its_oxygens_on_Hf": 0.29}, "La": {"effective_coordination_number": 5.27, "oxygen_bond_angstrom": 2.433, "share_of_its_oxygens_on_Si": 0.39, "share_of_its_oxygens_on_Hf": 0.57}}, "Si_O_Si_bridges": 43, "oxygens_on_one_Si": 10, "O_O_bonds": 0}, "structure_from_the_learned_potentials": {"cell_angstrom": [10.5, 10.5, 29.0], "elements": "O O Si O O O O O O Si Si O Si Si Si O O O Si O O O Si O O O Si Si O O Si O O O Si O Si O O Si O O O O O Si O Si O Si Si O O Si Si Si O O O O O Si O O O O Si Si O O O O Hf Hf O Hf O O Hf O Hf O O Hf Hf O Hf O Hf O O O O O O Hf O O O O O Hf O Hf O O Hf Hf O O Hf O O O O O O O O O Hf O O O O Hf O O Hf Hf Hf O O Hf O Hf Hf O O O O O Hf O O O La Hg Hg O La O Hg O La La O Hg O O O O", "tags": "100001000111110101000100000111101001000111011101100111001001000100101010111212121111222121222211111122111121212122212122121122121111222222221122111111111111111111", "positions_angstrom": [[5.23, 4.287, 10.018], [2.27, 1.735, 8.261], [4.449, 5.534, 6.064], [8.019, 7.15, 5.071], [8.524, 3.012, 6.295], [8.574, 3.735, 10.958], [5.318, 6.712, 5.323], [0.569, 9.319, 8.511], [6.514, 10.289, 7.561], [2.865, 0.758, 9.442], [0.973, 7.018, 12.213], [5.84, 8.214, 9.483], [1.914, 4.437, 11.382], [9.72, 9.144, 13.291], [6.81, 8.898, 8.379], [5.355, 2.777, 17.124], [5.598, 1.404, 5.698], [8.334, 9.041, 8.99], [6.651, 0.181, 5.963], [6.735, 7.722, 7.269], [9.37, 0.597, 7.715], [1.308, 1.904, 12.908], [8.494, 4.187, 7.408], [1.124, 5.967, 8.187], [9.398, 8.479, 6.762], [2.342, 7.92, 7.04], [1.857, 1.486, 6.673], [9.812, 3.182, 10.095], [4.203, 1.147, 10.214], [2.227, 7.678, 12.967], [5.116, 0.194, 11.219], [7.057, 4.287, 8.108], [0.076, 2.945, 14.918], [2.818, 5.676, 5.97], [5.484, 4.293, 8.453], [4.981, 5.938, 15.244], [4.62, 2.615, 6.196], [8.17, 0.663, 5.526], [8.886, 5.684, 6.992], [4.579, 7.833, 10.426], [0.107, 10.19, 12.41], [4.808, 6.477, 11.374], [1.88, 10.378, 6.441], [3.284, 7.472, 9.492], [0.828, 3.533, 10.592], [1.964, 6.531, 9.52], [4.791, 5.529, 7.659], [1.445, 2.081, 14.596], [4.418, 9.181, 11.329], [1.972, 9.331, 7.675], [1.638, 6.504, 6.72], [9.884, 1.607, 10.768], [9.215, 8.78, 17.781], [4.791, 4.794, 11.492], [9.27, 1.555, 6.391], [6.573, 7.714, 5.649], [0.938, 7.201, 10.576], [0.367, 1.914, 6.114], [4.869, 4.063, 5.464], [5.372, 0.906, 12.647], [4.868, 2.918, 7.798], [9.285, 6.987, 6.11], [3.149, 9.836, 8.667], [5.831, 4.262, 12.581], [9.59, 3.572, 8.436], [6.321, 9.27, 5.176], [0.679, 1.004, 11.694], [9.541, 9.507, 8.018], [1.759, 0.594, 10.596], [3.066, 2.214, 5.876], [2.576, 5.185, 10.111], [0.346, 6.641, 5.718], [4.789, 4.515, 19.804], [6.46, 1.744, 18.509], [10.11, 0.491, 20.278], [3.055, 0.718, 22.392], [4.876, 0.503, 18.246], [8.305, 9.81, 21.913], [3.013, 7.05, 18.649], [6.554, 7.404, 23.926], [1.389, 9.668, 19.824], [10.069, 7.643, 12.712], [1.357, 8.342, 17.999], [8.282, 4.548, 19.689], [10.055, 5.965, 22.403], [3.051, 4.591, 23.877], [8.308, 3.301, 23.499], [6.716, 8.315, 15.634], [4.806, 8.552, 23.497], [3.039, 5.736, 20.31], [1.306, 7.082, 22.111], [4.804, 1.836, 22.106], [4.806, 7.084, 22.108], [3.053, 9.842, 23.86], [4.545, 5.682, 18.214], [8.343, 9.583, 19.754], [9.929, 3.268, 20.047], [8.508, 5.955, 18.217], [8.208, 9.633, 13.077], [10.111, 8.422, 20.142], [10.054, 7.404, 23.926], [3.055, 5.965, 22.403], [3.03, 0.388, 20.252], [1.308, 4.283, 19.695], [8.405, 3.117, 17.885], [10.046, 5.746, 20.266], [6.554, 5.968, 22.4], [4.789, 9.634, 19.706], [10.059, 2.151, 23.92], [3.194, 3.314, 19.484], [8.305, 8.555, 23.498], [7.464, 1.713, 14.825], [8.31, 4.56, 21.92], [1.309, 1.835, 22.101], [1.301, 9.807, 21.913], [4.45, 8.337, 18.062], [6.557, 9.847, 23.869], [6.582, 5.71, 20.267], [4.81, 9.808, 21.914], [10.06, 4.594, 23.877], [10.162, 7.1, 18.639], [3.055, 2.148, 23.926], [6.469, 3.272, 19.762], [1.003, 3.04, 18.097], [4.801, 4.558, 21.92], [4.804, 3.301, 23.501], [6.674, 8.556, 19.462], [6.556, 4.594, 23.871], [9.98, 1.783, 18.642], [8.796, 2.907, 15.822], [0.178, 9.927, 16.558], [1.3, 5.812, 18.338], [8.304, 7.084, 22.109], [10.057, 0.716, 22.393], [6.555, 2.154, 23.922], [1.305, 8.551, 23.498], [6.555, 0.718, 22.394], [3.058, 7.402, 23.929], [10.054, 9.845, 23.868], [8.306, 1.835, 22.106], [1.098, 0.404, 18.212], [6.426, 0.483, 20.318], [1.308, 3.3, 23.499], [1.305, 4.556, 21.918], [9.592, 1.052, 16.627], [2.998, 8.381, 20.13], [6.389, 7.077, 17.575], [3.598, 6.807, 14.145], [7.27, 6.977, 14.076], [6.6, 0.188, 10.562], [7.608, 1.293, 12.19], [1.048, 5.376, 12.398], [8.073, 5.309, 12.318], [8.153, 0.649, 18.551], [5.357, 3.631, 14.888], [3.018, 1.911, 17.483], [10.099, 9.09, 14.86], [7.169, 10.24, 15.292], [1.473, 0.663, 15.458], [3.363, 4.092, 12.066], [2.837, 2.781, 15.102], [7.622, 4.333, 15.226]]}, "structure_after_r2SCAN": {"cell_angstrom": [10.5, 10.5, 29.0], "elements": "O O Si O O O O O O Si Si O Si Si Si O O O Si O O O Si O O O Si Si O O Si O O O Si O Si O O Si O O O O O Si O Si O Si Si O O Si Si Si O O O O O Si O O O O Si Si O O O O Hf Hf O Hf O O Hf O Hf O O Hf Hf O Hf O Hf O O O O O O Hf O O O O O Hf O Hf O O Hf Hf O O Hf O O O O O O O O O Hf O O O O Hf O O Hf Hf Hf O O Hf O Hf Hf O O O O O Hf O O O La Hg Hg O La O Hg O La La O Hg O O O O", "tags": "100001000111110101000100000111101001000111011101100111001001000100101010111212121111222121222211111122111121212122212122121122121111222222221122111111111111111111", "positions_angstrom": [[5.223, 4.306, 10.01], [2.27, 1.735, 8.261], [4.449, 5.534, 6.064], [8.019, 7.15, 5.071], [8.524, 3.012, 6.295], [8.638, 4.137, 10.802], [5.318, 6.712, 5.323], [0.569, 9.319, 8.511], [6.514, 10.289, 7.561], [2.648, 0.699, 9.469], [0.8, 7.039, 12.13], [5.837, 8.28, 9.514], [1.922, 4.46, 11.346], [9.212, 8.898, 13.01], [6.81, 8.898, 8.379], [4.637, 2.997, 16.594], [5.598, 1.404, 5.698], [8.327, 9.059, 9.004], [6.651, 0.181, 5.963], [6.735, 7.722, 7.269], [9.37, 0.597, 7.715], [0.946, 1.616, 12.688], [8.494, 4.187, 7.408], [1.124, 5.967, 8.187], [9.398, 8.479, 6.762], [2.342, 7.92, 7.04], [1.857, 1.486, 6.673], [9.8, 3.3, 10.066], [3.801, 1.208, 10.452], [1.792, 7.968, 13.01], [4.841, 0.252, 11.293], [7.057, 4.287, 8.108], [-0.46, 3.027, 14.353], [2.818, 5.676, 5.97], [5.484, 4.293, 8.453], [4.911, 6.108, 14.683], [4.62, 2.615, 6.196], [8.17, 0.663, 5.526], [8.886, 5.684, 6.992], [4.541, 7.887, 10.387], [-0.727, 10.163, 12.059], [4.776, 6.555, 11.358], [1.88, 10.378, 6.441], [3.275, 7.479, 9.45], [0.832, 3.507, 10.622], [1.962, 6.542, 9.488], [4.791, 5.529, 7.659], [0.891, 2.092, 14.276], [4.267, 9.193, 11.33], [1.972, 9.331, 7.675], [1.638, 6.504, 6.72], [9.612, 1.736, 10.649], [8.361, 9.064, 17.27], [4.828, 4.89, 11.447], [9.27, 1.555, 6.391], [6.573, 7.714, 5.649], [0.911, 7.206, 10.512], [0.367, 1.914, 6.114], [4.869, 4.063, 5.464], [5.135, 0.909, 12.736], [4.868, 2.918, 7.798], [9.285, 6.987, 6.11], [3.149, 9.836, 8.667], [5.859, 4.375, 12.534], [9.59, 3.572, 8.436], [6.321, 9.27, 5.176], [0.261, 0.832, 11.468], [9.541, 9.507, 8.018], [1.362, 0.361, 10.42], [3.066, 2.214, 5.876], [2.577, 5.192, 10.077], [0.346, 6.641, 5.718], [3.903, 4.87, 19.371], [5.646, 2.028, 18.088], [9.176, 0.794, 19.844], [2.145, 1.064, 21.934], [4.068, 0.796, 17.8], [7.394, 10.156, 21.455], [2.127, 7.36, 18.223], [5.643, 7.751, 23.468], [0.508, 9.952, 19.446], [9.744, 7.441, 12.464], [0.493, 8.656, 17.554], [7.397, 4.871, 19.274], [9.144, 6.312, 21.945], [2.14, 4.938, 23.419], [7.398, 3.647, 23.042], [5.72, 8.89, 15.401], [3.896, 8.899, 23.039], [2.14, 6.054, 19.834], [0.396, 7.428, 21.653], [3.893, 2.183, 21.648], [3.895, 7.43, 21.65], [2.142, 10.188, 23.402], [3.644, 6.0, 17.719], [7.463, 9.92, 19.364], [9.057, 3.58, 19.62], [7.615, 6.261, 17.772], [7.597, 8.992, 12.84], [9.195, 8.73, 19.66], [9.143, 7.75, 23.468], [2.144, 6.311, 21.945], [2.142, 0.727, 19.728], [0.412, 4.617, 19.246], [7.603, 3.435, 17.412], [9.16, 6.064, 19.788], [5.644, 6.314, 21.942], [3.901, 9.95, 19.297], [9.148, 2.498, 23.462], [2.306, 3.646, 19.021], [7.394, 8.902, 23.04], [6.974, 2.189, 14.44], [7.399, 4.906, 21.462], [0.398, 2.182, 21.643], [0.39, 10.154, 21.455], [3.544, 8.663, 17.663], [5.647, 10.194, 23.411], [5.67, 6.05, 19.758], [3.9, 10.155, 21.456], [9.149, 4.94, 23.419], [9.266, 7.38, 18.176], [2.144, 2.494, 23.468], [5.581, 3.618, 19.249], [0.084, 3.359, 17.602], [3.89, 4.904, 21.463], [3.894, 3.647, 23.043], [5.793, 8.892, 19.087], [5.645, 4.941, 23.413], [9.123, 2.082, 18.264], [8.38, 3.226, 15.513], [-0.612, 10.106, 16.242], [0.412, 6.13, 17.863], [7.393, 7.431, 21.651], [9.146, 1.063, 21.935], [5.644, 2.5, 23.464], [0.395, 8.898, 23.04], [5.644, 1.065, 21.936], [2.147, 7.748, 23.471], [9.144, 10.192, 23.41], [7.396, 2.182, 21.648], [0.188, 0.689, 17.849], [5.58, 0.826, 19.842], [0.397, 3.646, 23.041], [0.395, 4.902, 21.46], [8.893, 1.376, 16.15], [2.1, 8.686, 19.716], [5.544, 7.446, 17.276], [3.341, 7.054, 13.901], [6.62, 7.24, 13.98], [6.291, 0.364, 10.551], [7.44, 1.226, 12.121], [1.105, 5.433, 12.373], [8.389, 4.711, 12.805], [7.327, 0.919, 18.017], [4.575, 3.455, 14.401], [2.158, 2.086, 17.252], [9.653, 9.103, 14.516], [6.334, 10.742, 15.06], [0.852, 0.8, 15.251], [3.391, 4.133, 12.031], [2.248, 2.878, 14.694], [7.808, 5.123, 14.74]]}, "run_times": ["melt and quench of 2 cells with the learned potential PET-MAD, 64 runs (162 atoms): 2,483 to 5,645 s each on 4 vCPUs (AMD EPYC, Intel Xeon).", "r²SCAN relaxation, 117 runs (162 atoms): 129 to 1,489 s each on 16 vCPUs (AMD EPYC, Intel Xeon).", "HSE06 single point, 3 runs (162 atoms): 426 to 849 s each on 16 vCPUs (AMD EPYC, Intel Xeon)."]}